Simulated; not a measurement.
{"formula": "ScHfZr2O", "space_group": "P4/mmm", "property": "electric field gradients and quadrupole couplings", "method": {"name": "r²SCAN", "program": "dft", "known_error": "In our tests on 74 crystals, 83 quadrupole couplings of various elements lay typically 10% from the measured ones, and within 25% four times in five, though small ones can be far off."}, "notes": ["The gradients are for atoms at rest. Vzz is the tensor's principal value of largest size. A coupling is the size of eQVzz/h, for the isotope's tabulated quadrupole moment Q (Stone, IAEA, INDC(NDS)-0833, 2021).", "Spin–orbit coupling is left out, which can move the gradients at and beside Hf. In our tests it moved some heavy elements' by next to nothing, and Bi's in Bi₂Se₃ by over half."], "caution": "Some of these results are doubtful; see the notes after them.", "values": {"sites": {"Sc": {"Vzz_1e21_V_per_m2": -1.16, "asymmetry": 0.0, "Vzz_axis": "along c (towards a neighbouring O)", "isotope": "45Sc", "quadrupole_coupling_size_MHz": 6.16, "highest_NQR_line_MHz": 1.32}, "Hf": {"Vzz_1e21_V_per_m2": 2.81, "asymmetry": 0.0, "isotope": "177Hf", "quadrupole_coupling_size_MHz": 229, "highest_NQR_line_MHz": 49.1}, "Zr": {"Vzz_1e21_V_per_m2": 2.41, "asymmetry": 0.01, "isotope": "91Zr", "quadrupole_coupling_size_MHz": 10.3, "highest_NQR_line_MHz": 3.08}, "O": {"Vzz_1e21_V_per_m2": -1.71, "asymmetry": 0.0, "isotope": "17O", "quadrupole_coupling_size_MHz": 1.06, "highest_NQR_line_MHz": 0.318}}}, "structure": {"cell": {"a": 4.597, "c": 4.358}, "sites": [["Sc", "1a", 0, 0, 0], ["Hf", "1c", 0.5, 0.5, 0], ["Zr", "2e", 0, 0.5, 0.5], ["O", "1b", 0, 0, 0.5]], "relaxed_in": "r²SCAN", "starting_structure": "a calculated one from the Alexandria database"}, "ground_state": {"method": "r²SCAN", "program": "dft", "energy_above_hull_meV_per_atom": 99, "magnetic_order": "none"}, "notes_on_the_results": {"notes": ["At Hf, Zr and O, a coarser mesh of k-points may change the gradient by up to a quarter, or by 0.04 × 10²¹ V/m² where it is small."]}, "run_times": {"this_property": ["r²SCAN single point with electric field gradients, 2 runs (5 atoms): 34 s (1,960 k-points) and 63 s (4,312 k-points) on 4 vCPUs (Intel Xeon)."]}}